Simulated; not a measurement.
{"formula": "TlH2Cl3", "space_group": "C2/c", "property": "band gap", "method": {"name": "HSE06, without phonons or spin–orbit coupling, but for the values that name the coupling", "program": "dft", "known_error": "In our tests on ten halides of Tl or Pb, HSE06 without spin–orbit coupling missed the measured gap by 0.3 eV on average, either way."}, "notes": ["HSE06's band edges were sought on its k-mesh, at points where the ground state's bands lie at or near their edges, and where its own levels pointed to a narrower gap. So a place that symmetry doesn't fix is usually taken from those bands, and is only rough.", "The change that spin–orbit coupling makes to the gap is from HSE06 made self-consistent with it.", "In our tests on five halides of Tl or Pb, HSE06's gap with the coupling was 0.4 to 1.0 eV narrower than the measured one.", "Coordinates of k are in the reciprocal axes of the conventional cell."], "caution": "The crystal's structure or ground state is in some doubt; see the notes after the results.", "structure": {"cell": {"a": 11.044, "b": 7.788, "c": 6.975, "beta": 113.88}, "sites": [["Tl", "4e", 0, 0.2225, 0.25], ["H", "8f", 0.1264, 0.3321, 0.733], ["Cl", "4e", 0, 0.8263, 0.25], ["Cl", "8f", 0.2021, 0.5542, 0.183]], "relaxed_in": "r²SCAN", "starting_structure": "a calculated one from the Alexandria database"}, "values": {"band_gap_eV": 5.41, "gap_type": "indirect", "valence_top_at": "near k = (0.96, 0, −0.51)", "conduction_bottom_at": "zone-boundary point k = (0.5, 0.5, −0.5)", "least_direct_gap_eV": 5.65, "least_direct_gap_at": "zone-boundary point k = (0.5, 0.5, −0.5)", "band_gap_with_spin_orbit_eV": 5.05, "least_direct_gap_with_spin_orbit_eV": 5.24}, "ground_state": {"method": "r²SCAN", "program": "dft", "energy_above_hull_meV_per_atom": 5, "band_gap_eV": 4.88, "band_gap_with_spin_orbit_eV": 4.47, "magnetic_order": "none"}, "notes_on_the_results": {"notes": ["The remaining notes are on the crystal's structure and ground state.", "The crystal's relaxation moved far from the starting structure."]}, "run_times": {"this_property": ["HSE06 single point with band energies, 2 runs (12 atoms): 7 s (18 k-points, bands at 2 k-points) and 9 s (3×3×3 k-mesh, bands at 6 k-points) on 16 vCPUs.", "HSE06+SOC single point with band energies (12 atoms, 18 k-points, bands at 2 k-points): 50 s on 16 vCPUs (AMD EPYC).", "Together these used 18 vCPU-minutes."]}}